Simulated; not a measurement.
{"material": "I4₁/amd WB(001) on Pm-3m MgPd(100)", "family": "joints between two conductors", "design": {"substrate": "MgPd", "film": "WB", "fit": 1}, "method": "One abrupt interface between two stoichiometric slabs in vacuum, at 0 K, with the film strained to the substrate. Indices are on the axes of each space group's standard setting. Each crystal was relaxed beforehand in r²SCAN+rVV10 in VASP. The learned potential PET-MAD ranked its faces and endings, and with D3 chose the arrangement, and but for magnetic metals and some other magnets set the film's thinning and inner displacements and each slab's far face, which DFT holds as they are. r²SCAN+rVV10 in our DFT code (PAW, 480 eV, dipole correction) relaxed up to 6 Å on each side of the interface, and the same atoms of each slab alone, for up to three pairs of endings. The values are those of the pair with the highest work of separation less the cost of its two cuts, which is the potential's less what the bare slabs gain in DFT.", "check_against_measurements": {"summary": "The works were compared with published values for 30 pairs. The 6 pairs of solid elements, whose values rest on estimated surface energies, were 0.27 J/m² off (root mean square), but the 24 of a metal on a carbide, nitride or boride, mostly measured as liquid drops and then raised by 28% (the median by which the solid metals' calculated surface energies exceed their liquids' measured surface tensions), were 1.3 J/m² too high on average, and their differences hardly beat predicting none (1.15 against 1.26 J/m²). The work functions of 41 faces, nearly all of elements, were 0.31 eV off, and 0.11 eV too low on average. Works between other compounds, and the distance, are unchecked. About a fifth of the library was added after this comparison: most of its magnets, ordered alloys and semimetals, every crystal of over 24 atoms, and those with Pr, Nd or a noble gas.", "properties": {"work of separation": {"bar": "missed, with an error in a change of 1.18 J/m², against a bar of 0.45 and 1.44 for predicting no change", "least_change_taken_as_resolved": "1.45 J/m²"}, "contact potential": {"bar": "missed, with an error in a change of 0.41 eV, against a bar of 0.30 and 0.82 for predicting no change", "least_change_taken_as_resolved": "0.45 eV"}}}, "warnings": ["Nothing tests how far the two crystals would react in time, or whether this interface could be grown. Other faces, endings or oxygen contents can give very different values."], "substrate": {"formula": "MgPd", "space_group": "Pm-3m", "lattice_lengths_A": [3.142, 3.142, 3.142], "face": "(100)", "cells_in_the_ending": 1, "outer_planes_before_relaxing": "Pd, Mg at 1.6 Å", "on_the_relaxed_bare_face": "each element's outermost atom lies at a depth of 0.0 Å for Pd and 1.4 Å for Mg", "bare_work_function_eV": 4.57}, "film": {"formula": "WB", "space_group": "I4_1/amd", "lattice_lengths_A": [3.123, 3.123, 16.836], "face": "(001)", "cells_in_the_ending": 1, "outer_planes_before_relaxing": "B, W at 0.7 Å, W at 2.5 Å", "on_the_relaxed_bare_face": "each element's outermost atom lies at a depth of 0.0 Å for B and 0.5 Å for W", "note": "The lattice lengths are the unstrained crystal's, and the bare levels the strained film's.", "bare_work_function_eV": 4.64}, "fit": "1 cell of WB(001) on 1 of MgPd(100), with [100] along [010], in 9.9 Å² and 20 atoms; the film is strained by +0.6% and +0.6% in the plane and −0.3% along its normal", "values": {"work_of_separation_J_per_m2": 3.83, "shortest_distance_across_A": 2.29, "contact_potential_eV": 0.07}, "standard_errors": {}, "definitions": {"work_of_separation_J_per_m2": "The energy to part the interface into two relaxed slabs, with the film still strained.", "shortest_distance_across_A": "The shortest distance between an atom of the substrate and one of the film.", "contact_potential_eV": "The film's work function less the substrate's, on the bare faces that join."}, "search": ["the learned potential PET-MAD, with D3's dispersion, relaxed 32 placings of 2 pairs of endings, and has a work of separation of 3.92 J/m² for this one", "MgPd ends, before relaxing and in one cell of its face, in Pd, Mg at 1.6 Å", "WB ends, before relaxing and in one cell of its face, in B, W at 0.7 Å, W at 2.5 Å"], "other_endings": ["in the same DFT with MgPd ending in Mg, Pd at 1.6 Å, which ranks 1.35 J/m² behind: contact potential +1.44 eV and work of separation 2.49 J/m², with a bare work function of 3.20 eV for MgPd and B–Mg nearest across (its joined cell's furthest atom, of B, moved 0.19 Å)"], "bonding": "shortest distance across 2.29 Å (B–Pd, the film's atom first); contacts within 1.17 times their covalent radii and 0.7 Å of both atoms' shortest: B–Pd 20.3 per nm² at 2.29 Å, W–Pd 20.3 per nm² at 2.78 Å", "structure": {"cell_A": [[3.142, 0.0, 0.0], [0.0, 3.142, 0.0], [0.0, 0.0, 38.4]], "symbols": "Mg Pd Mg Pd Mg Pd Mg Pd B W W B B W W B B W W B", "substrate_atoms": 8, "positions_from_the_learned_potential_A": [[3.14, 0.0, 7.36], [1.57, 1.57, 8.83], [0.0, 0.0, 10.44], [1.57, 1.57, 12.0], [3.14, 3.14, 13.54], [1.57, 1.57, 15.09], [3.14, 0.0, 16.63], [1.56, 1.57, 18.12], [1.56, 0.0, 31.04], [3.13, 1.57, 30.55], [1.56, 0.0, 28.74], [3.13, 1.57, 28.11], [3.13, 0.0, 27.02], [1.56, 1.57, 26.33], [3.13, 3.14, 24.57], [1.56, 1.57, 23.88], [3.13, 1.57, 22.84], [1.56, 3.14, 22.14], [3.13, 1.57, 20.41], [1.56, 0.0, 19.76]], "relaxed_positions_A": [[3.14, 0.0, 7.36], [1.57, 1.57, 8.83], [0.0, 0.0, 10.44], [1.57, 1.57, 12.0], [3.14, 3.14, 13.57], [1.57, 1.57, 15.14], [3.14, 0.0, 16.71], [1.56, 1.57, 18.21], [1.56, 0.0, 31.13], [3.13, 1.57, 30.64], [1.56, 0.0, 28.83], [3.13, 1.57, 28.2], [3.13, 0.0, 27.11], [1.56, 1.57, 26.42], [3.13, 3.14, 24.66], [1.56, 1.57, 23.98], [3.13, 1.57, 22.93], [1.56, 3.14, 22.25], [3.13, 1.57, 20.5], [1.56, 0.0, 19.88]], "largest_force_eV_per_A": 0.022}, "run_times": ["structure search with the learned potential PET-MAD and D3 (20 atoms): 81 s on 16 vCPUs (Intel Xeon).", "r²SCAN+rVV10 relaxation of a slab in our DFT code, 5 runs (8 to 20 atoms): 17 to 31 s each on 16 vCPUs (AMD EPYC).", "r²SCAN+rVV10 single point of a slab in our DFT code, 5 runs (8 to 20 atoms): 6 to 25 s each on 16 vCPUs (AMD EPYC, Intel Xeon)."]}